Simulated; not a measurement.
{"material": "A free film of monoclinic (P2₁/c) ZrO2 with (001) faces, 6 layers of cations thick, in a 2×1 cell, at its crystal's own lattice, bare, doped with 1 × (1 Ta for Zr and 1 N for O) in the cell", "series": ["A free film of ZrO2, 6 layers of cations thick, with 4 in each, at its crystal's own lattice, doped with 1 × (1 Ta for Zr and 1 N for O) in the cell. What changes is the phase and its face.", "A free film of monoclinic (P2₁/c) ZrO2 with (001) faces, 6 layers of cations thick, in a 2×1 cell, at its crystal's own lattice, bare, doped with 1 × (a dopant's neutral group) in the cell. What changes is the dopant.", "A free film of a compound in the phase monoclinic (P2₁/c) with (001) faces, 6 layers of cations thick, in a 2×1 cell, at its crystal's own lattice, bare, doped with 1 × (1 Ta for the host's cation and 1 N for O) in the cell. What changes is the compound."], "method": "Plane-wave PAW DFT in VASP 6.6.1, with static nuclei and a 600 eV cutoff, on a neutral periodic film of Zr23TaO47N with 14 Å of vacuum and a dipole correction. It was cut from the crystal's r²SCAN+rVV10 structure (indexed on a cell of 5.130, 5.234 and 5.291 Å at 90.0°, 99.1° and 90.0°), with a face of 10.259 × 5.234 Å at 90.0°. Energies are on a 1×2 k-mesh that is shifted off Γ. Levels are on a 1×2 one with Γ, which can miss a band's edge, and so are HSE06's energies, as differences from r²SCAN+rVV10's. One-shot HSE06 is HSE06's energy and levels on r²SCAN+rVV10's orbitals, without self-consistency. There is no vibrational energy, substrate or electrode. The cell has 24 cation sites, 4 in each layer, so the dopants aren't dilute. At each depth the learned potential PET-MAD, with an electrostatic term of ours, searched their sites and surroundings, from the undoped film's r²SCAN+rVV10 structure. The dopants stay in the named layers of cations, or for an anion beside them, and anything that only balances their charge may lie about a layer further. The middle is only 2 layers under a face's, so it isn't the bulk. It is both central layers, which dopants may share, so the sign of the vacuum's step there can depend on which the search took. r²SCAN+rVV10 relaxed the lowest few, with every atom free and steps from PET-MAD, and the other functionals' values are single points on the lowest that keeps the phase, or failing that the lowest. For the solution energy the undoped film takes up 1 cation of monoclinic TaON and gives off 1 cation of monoclinic ZrO2. By our own mark, a doped film keeps its phase if the bonds of the half of its cations that lie furthest from the dopants are, as vectors, within 0.16 Å of the undoped film's on average.", "known_errors": ["r²SCAN+rVV10's segregation energies, against 4 estimated from annealed surfaces (Y in ZrO2 and Al2O3, Ca in MgO and Mg in Al2O3): 143% off on average (our mark is 50%), and 3 are too large in size; 4 of 4 have the right sign. This missed our marks. Their trends across dopants, and the solution energies, are unchecked.", "The crystals' ionisation energies in HSE06, one-shot or self-consistent, against 9 from photoemission on oxides and GaN: 7% off on average (our mark is 10%), and 3 are too large in size; the changes between them are 71% off (mark 50%), and 24 of 27 go the right way. This missed our marks.", "A search with twice the effort, from another seed, found a lower form, by over 0.05 eV a cell, in 3 of 35 of the dopants' depths that keep their phase. The largest gain was 1.05 eV a cell, or 70% of their mean solution energy.", "In PBEsol, Quantum ESPRESSO's energies for each area differ from VASP's by 1.1% on average, in 82 of our bare films.", "On average over the 319 of our bare ZrO2 films that had both, one-shot HSE06 differs from self-consistent HSE06 by 0.2% in the energy for each area, +0.05 eV (+0.6%) in the ionisation energy and +0.12 eV (+2.4%) in the gap.", "A dopant's own empty level may be further off. One-shot gaps are wider than self-consistent ones by 10% in TiO2, 32% in CeO2, and within 5% of them in our other compounds that had both.", "A doped film often has several nearly tied forms, and which is lowest can change the vacuum's step by 1 eV, or as much as its whole size."], "thickness_at_the_crystal's_density_nm": 1.57, "segregation_energy_eV_per_Ta": {"about": "The film's energy with the dopants there, over that with them in its middle.", "in the top layer": {"r²SCAN+rVV10": -0.657, "r²SCAN": -0.67, "PBEsol": -0.616, "LDA": -0.629, "one-shot HSE06": -0.697, "methods_agree_on_the_sign": "yes"}, "in the second layer": {"r²SCAN+rVV10": -0.19, "r²SCAN": -0.226, "PBEsol": -0.088, "LDA": -0.031, "one-shot HSE06": -0.254, "methods_agree_on_the_sign": "yes"}}, "about_the_edges": "Against the vacuum beside each face. The film's own edges are its last filled and first empty levels, wherever in the film they lie.", "the_undoped_film's_own_edges_eV": {"r²SCAN+rVV10": {"top": {"ionisation_energy": 8.11, "electron_affinity": 3.84}, "bottom": {"ionisation_energy": 8.11, "electron_affinity": 3.84}, "gap": 4.27}, "one-shot HSE06": {"top": {"ionisation_energy": 8.86, "electron_affinity": 3.36}, "bottom": {"ionisation_energy": 8.87, "electron_affinity": 3.37}, "gap": 5.5}}, "about_the_sites": "Coordinations are Hoppe's effective ones, with their weighted bond lengths, and charges are Bader's.", "with_the_dopants": {"in the top layer": {"search": "PET-MAD relaxed 580 starts, of which 0 left the phase, and r²SCAN+rVV10 relaxed 3. Of PET-MAD's starts, 5 came from the forms that like dopants or hosts take. The others ended +0.01 and +0.05 eV from this one.", "r²SCAN+rVV10_change_in_the_bonds_far_from_them_A": 0.0, "that_change_in_each_layer_from_the_top_A": [0.09, 0.05, 0.02, 0.01, 0.0, 0.0], "solution_energy_eV_per_Ta": {"r²SCAN+rVV10": -0.099, "r²SCAN": -0.138, "PBEsol": -0.064, "LDA": -0.026, "one-shot HSE06": -0.122, "methods_agree_on_the_sign": "too close to tell"}, "change_from_the_undoped_film_in_the_top's_vacuum_over_the_bottom's_eV": {"PBEsol": -0.24, "LDA": -0.25}, "the_film's_own_edges_eV": {"r²SCAN+rVV10": {"top": {"ionisation_energy": 7.54, "electron_affinity": 3.64}, "bottom": {"ionisation_energy": 7.8, "electron_affinity": 3.9}, "gap": 3.91}, "one-shot HSE06": {"top": {"ionisation_energy": 8.13, "electron_affinity": 3.17}, "bottom": {"ionisation_energy": 8.39, "electron_affinity": 3.43}, "gap": 4.96}}, "r²SCAN+rVV10_sites": [{"what": "Ta", "depth_under_the_top_layer_A": 0.1, "coordination": 4.6, "bond_A": 1.95, "bader_charge_e": 2.8}, {"what": "N", "depth_under_the_top_layer_A": 0.99, "distances_to_those_before_A": [2.0], "as": "1 N on 4 cations at 2.18 Å, -1.67 e"}]}, "in the second layer": {"search": "PET-MAD relaxed 642 starts, of which 1 left the phase, and r²SCAN+rVV10 relaxed 3. Of PET-MAD's starts, 5 came from the forms that like dopants or hosts take. The others ended +0.03 and +0.05 eV from this one.", "r²SCAN+rVV10_change_in_the_bonds_far_from_them_A": 0.02, "that_change_in_each_layer_from_the_top_A": [0.22, 0.25, 0.09, 0.03, 0.02, 0.01], "solution_energy_eV_per_Ta": {"r²SCAN+rVV10": 0.368, "r²SCAN": 0.306, "PBEsol": 0.464, "LDA": 0.571, "one-shot HSE06": 0.321, "methods_agree_on_the_sign": "yes"}, "change_from_the_undoped_film_in_the_top's_vacuum_over_the_bottom's_eV": {"PBEsol": 0.24, "LDA": 0.24}, "the_film's_own_edges_eV": {"r²SCAN+rVV10": {"top": {"ionisation_energy": 8.01, "electron_affinity": 4.05}, "bottom": {"ionisation_energy": 7.75, "electron_affinity": 3.79}, "gap": 3.96}, "one-shot HSE06": {"top": {"ionisation_energy": 8.64, "electron_affinity": 3.57}, "bottom": {"ionisation_energy": 8.38, "electron_affinity": 3.31}, "gap": 5.07}}, "r²SCAN+rVV10_sites": [{"what": "Ta", "depth_under_the_top_layer_A": 2.9, "coordination": 5.0, "bond_A": 1.966, "bader_charge_e": 2.82}, {"what": "N", "depth_under_the_top_layer_A": 1.69, "distances_to_those_before_A": [1.91], "as": "1 N on 3 cations at 2.07 Å, -1.59 e"}]}, "in the middle": {"search": "PET-MAD relaxed 577 starts, of which 2 left the phase, and r²SCAN+rVV10 relaxed 3. Of PET-MAD's starts, 4 came from the forms that like dopants or hosts take. The others ended +0.02 and +0.04 eV from this one.", "r²SCAN+rVV10_change_in_the_bonds_far_from_them_A": 0.02, "that_change_in_each_layer_from_the_top_A": [0.01, 0.02, 0.04, 0.07, 0.06, 0.03], "solution_energy_eV_per_Ta": {"r²SCAN+rVV10": 0.558, "r²SCAN": 0.532, "PBEsol": 0.552, "LDA": 0.603, "one-shot HSE06": 0.575, "methods_agree_on_the_sign": "yes"}, "change_from_the_undoped_film_in_the_top's_vacuum_over_the_bottom's_eV": {"LDA": 0.16}, "the_film's_own_edges_eV": {"r²SCAN+rVV10": {"top": {"ionisation_energy": 8.06, "electron_affinity": 4.04}, "bottom": {"ionisation_energy": 7.89, "electron_affinity": 3.87}, "gap": 4.02}, "one-shot HSE06": {"top": {"ionisation_energy": 8.68, "electron_affinity": 3.56}, "bottom": {"ionisation_energy": 8.51, "electron_affinity": 3.39}, "gap": 5.12}}, "r²SCAN+rVV10_sites": [{"what": "Ta", "depth_under_the_top_layer_A": 7.63, "coordination": 5.8, "bond_A": 2.038, "bader_charge_e": 2.86}, {"what": "N", "depth_under_the_top_layer_A": 6.76, "distances_to_those_before_A": [1.96], "as": "1 N on 4 cations at 2.18 Å, -1.61 e"}]}}, "r²SCAN+rVV10_structure_with_the_dopants_in_the_top_layer": {"cell_A": [[10.259, 0.0, 0.0], [0.0, 5.234, 0.0], [0.0, 0.0, 29.3]], "fractional_positions": {"O": "0.9299 0.1555 0.7611; 0.2116 0.1698 0.7595; 0.6888 0.6918 0.7585; 0.5001 0.2436 0.7537; 0.9437 0.6611 0.7080; 0.4488 0.7210 0.7040; 0.2162 0.3141 0.6778; 0.2269 0.8258 0.6741; 0.7061 0.7432 0.6696; 0.9776 0.2082 0.6683; 0.4722 0.2721 0.6643; 0.9764 0.7775 0.6140; 0.4746 0.8025 0.6119; 0.7772 0.2497 0.5964; 0.2767 0.2633 0.5929; 0.2366 0.7565 0.5846; 0.7386 0.7480 0.5834; 0.0354 0.2154 0.5705; 0.5412 0.2172 0.5702; 0.0140 0.7060 0.5223; 0.5149 0.7099 0.5215; 0.8170 0.2464 0.5064; 0.3187 0.2503 0.5045; 0.2787 0.7570 0.4960; 0.7805 0.7555 0.4935; 0.0830 0.2978 0.4786; 0.5828 0.2973 0.4781; 0.0552 0.7951 0.4305; 0.5628 0.7869 0.4296; 0.8573 0.2574 0.4170; 0.3598 0.2503 0.4157; 0.3201 0.7436 0.4075; 0.8222 0.7543 0.4027; 0.1209 0.2083 0.3885; 0.6199 0.2280 0.3870; 0.1216 0.7388 0.3365; 0.6200 0.7928 0.3325; 0.8881 0.2629 0.3304; 0.3755 0.1855 0.3268; 0.3797 0.6954 0.3225; 0.8756 0.7686 0.3119; 0.1578 0.2870 0.2951; 0.6513 0.3418 0.2932; 0.1025 0.7839 0.2456; 0.3907 0.8413 0.2405; 0.6702 0.8347 0.2394; 0.8993 0.2880 0.2389", "Zr": "0.0603 0.3496 0.7276; 0.8098 0.9378 0.7260; 0.3485 0.0745 0.7167; 0.8532 0.5127 0.6437; 0.3423 0.5629 0.6410; 0.6264 0.0471 0.6304; 0.1264 0.0444 0.6277; 0.8875 0.9539 0.5523; 0.3903 0.9677 0.5517; 0.6678 0.4628 0.5389; 0.1671 0.4609 0.5385; 0.4300 0.5454 0.4618; 0.9301 0.5422 0.4610; 0.2082 0.0401 0.4487; 0.7098 0.0487 0.4484; 0.4691 0.9593 0.3722; 0.9742 0.9616 0.3699; 0.2549 0.4443 0.3582; 0.7398 0.4844 0.3577; 0.2480 0.9337 0.2821; 0.0079 0.5172 0.2778; 0.7827 0.0706 0.2738; 0.5350 0.6540 0.2727", "Ta": "0.5912 0.4798 0.7189", "N": "0.7186 0.2467 0.6886"}}, "run_times": ["a crystal's r²SCAN+rVV10 relaxation in VASP, with steps from PET-MAD, 10 runs (12 to 24 atoms): 274 to 1,537 s each on 16 vCPUs (AMD EPYC, Intel Xeon).", "a search of the faces with the learned potential PET-MAD, 4 runs (36 to 72 atoms): 185 to 308 s each on 16 vCPUs (AMD EPYC, Intel Xeon).", "a film's r²SCAN+rVV10 relaxation in VASP, with steps from PET-MAD, 13 runs (36 to 72 atoms): 556 to 1,239 s each on 16 vCPUs (AMD EPYC, Intel Xeon).", "a crystal's r²SCAN+rVV10 relaxation in VASP, with steps from PET-MAD, 3 runs (12 atoms): 330 to 499 s each on 8 vCPUs (AMD EPYC, Intel Xeon).", "a search of the dopants' sites with the learned potential PET-MAD, 12 runs (72 atoms): 133 to 260 s each on 32 vCPUs (AMD EPYC, Intel Xeon).", "a search of the dopants' sites with the learned potential PET-MAD, 7 runs (72 atoms): 17 to 80 s each on 8 vCPUs (AMD EPYC, Intel Xeon).", "a film's single points in VASP, in r²SCAN+rVV10, r²SCAN, PBEsol and the LDA, with Bader's charges by critic2, 4 runs (72 atoms): 1,791 to 2,488 s each on 16 vCPUs (AMD EPYC).", "a film's one-shot HSE06 single point in VASP, after one in r²SCAN+rVV10, 4 runs (72 atoms): 918 to 1,351 s each on 16 vCPUs (AMD EPYC, Intel Xeon).", "a crystal's single points in VASP, in r²SCAN+rVV10, r²SCAN, PBEsol and the LDA, with Bader's charges by critic2, 2 runs (12 to 24 atoms): 302 to 558 s each on 8 vCPUs (AMD EPYC).", "a crystal's one-shot HSE06 single point in VASP, after one in r²SCAN+rVV10 (24 atoms): 138 s on 16 vCPUs (AMD EPYC).", "a crystal's one-shot HSE06 single point in VASP, after one in r²SCAN+rVV10, 2 runs (12 atoms): 154 to 197 s each on 8 vCPUs (AMD EPYC).", "a crystal's single points in VASP, in r²SCAN+rVV10, r²SCAN, PBEsol and the LDA, with Bader's charges by critic2 (12 atoms): 179 s on 16 vCPUs (AMD EPYC)."]}